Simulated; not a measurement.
{"formula": "BeSiP2", "space_group": "I-42d", "property": "band gap's change with temperature", "method": {"name": "the non-adiabatic theory of Allen, Heine and Cardona, with r²SCAN's electrons and harmonic phonons from displaced atoms in a supercell, and a learned potential's thermal expansion", "program": "VASP 6.6.1, with our DFT code for the Born charges, the electronic permittivity and the expansion's effect on the gap; UPET 0.3.1 for the learned potentials; phonopy 4.13.0 to test the phonons; and our own scripts for the force constants, the longest polar waves, Fröhlich's estimate and the expansion", "known_error": "In our tests on tetrahedral group IV, III–V and II–VI semiconductors, 12 slopes near 300 K were typically 12% off measurement, mostly too gentle, and 15 zero-point shifts 40% off (most against the values in Miglio et al., arXiv:2011.12765), mostly too large in size, but other crystals may err far more: in LiH the method missed nearly all of the gap's measured fall from 0 to 300 K."}, "notes": ["Each shift, and each change of the cell, is from the static crystal, whose atoms are at rest. A band edge's shift is positive upward in energy. The edges' wave vectors are the ground state's, and a real or warm crystal may order its valleys otherwise. Excitons, spin–orbit coupling and the phonons' anharmonicity are left out.", "The thermal expansion is by the quasi-harmonic approximation to first order, in the learned potential PET-OMAD, on a structure that the potential relaxed and DFT didn't. Its strains are put on the cell that is given, and DFT gives their effect on the gap.", "Such potentials' expansions are typically 10 to 20% off measurement, and sometimes far more, and they often err on which axis expands more.", "The phonons were calculated in one supercell, of 64 atoms and with one wave vector for its electrons, and interpolated to a mesh of 22×22×22, with a correction for longer polar waves.", "Fröhlich's binding, αħω, is what the field of the polar phonons alone would give a carrier at its band edge, and is only for comparison. Its mass is the square of the mean of √m over directions and over the edge's bands, a polar phonon's energy from the edge.", "The gap at 300 K is the ground state's gap plus the shift, so it has that gap's error.", "The remaining notes are on the crystal's structure and ground state.", "The gap in r²SCAN is typically 20 to 30% too narrow, by our tests."], "caution": "Some of these results are doubtful; see the notes after them.", "structure": {"cell": {"a": 5.117, "c": 10.201}, "sites": [["Be", "4a", 0, 0, 0], ["Si", "4b", 0, 0, 0.5], ["P", "8d", 0.2367, 0.25, 0.125]], "relaxed_in": "r²SCAN", "starting_structure": "a calculated one from the Alexandria database"}, "values": {"slope_at_300_K_meV_per_K": -0.23, "zero_point_shift_meV": -76, "shift_at_300_K_meV": -115, "change_from_0_to_300_K_meV": -39, "band_gap_at_300_K_in_r²SCAN_eV": 1.35, "by_vibrations_at_a_fixed_lattice": {"slope_at_300_K_meV_per_K": -0.26, "zero_point_shift_meV": -94, "shift_at_300_K_meV": -138}, "by_thermal_expansion": {"slope_at_300_K_meV_per_K": 0.04, "zero_point_shift_meV": 18, "shift_at_300_K_meV": 23}, "valence_edge_at_a_fixed_lattice": {"at": "Γ", "slope_at_300_K_meV_per_K": 0.14, "zero_point_shift_meV": 48, "shift_at_300_K_meV": 72}, "conduction_edge_at_a_fixed_lattice": {"at": "Γ", "slope_at_300_K_meV_per_K": -0.12, "zero_point_shift_meV": -47, "shift_at_300_K_meV": -66}, "frohlich_coupling": {"hole": 0.15, "electron": 0.12}, "frohlich_binding_meV": {"hole": 10, "electron": 8}, "frohlich_mass_m_e": {"hole": 0.55, "electron": 0.37}, "mean_electronic_permittivity": 8.7, "mean_static_permittivity": 9.9, "mean_polar_phonon_meV": 66, "mean_phonon_meV": 47, "rms_displacement_along_one_axis_pm": {"Be": {"0 K": 6.6, "300 K": 8.4}, "Si": {"0 K": 4.6, "300 K": 7.0}, "P": {"0 K": 4.6, "300 K": 7.0}}, "volume_change_in_a_learned_potential_percent": {"0 K": 0.73, "300 K": 0.84}, "axes_change_at_300_K_in_a_learned_potential_percent": {"a": 0.27, "c": 0.29}}, "ground_state": {"method": "r²SCAN", "program": "our DFT code", "energy_above_hull_meV_per_atom": 0, "band_gap_eV": 1.46, "magnetic_order": "none"}, "notes_on_the_results": {"notes": ["A second learned potential, PET-MAD, gives its own expansion, likewise of a structure that it relaxed, which moves the gap by +15 meV at 0 K and +18 meV at 300 K, with a slope of +0.028 meV/K.", "Halving that mesh moves the shifts at 0 and 300 K by 1 and 0 meV, and the slope by 0.01 meV/K.", "Another valley lies close to the conduction edge, and may shift differently.", "In VASP's runs for the vibrations, the gap between the wave vectors of the ground state's edges is 1.48 eV before any shift."]}, "run_times": {"this_property": ["Our DFT code, r²SCAN single point, 8 runs (8 atoms): from 6 s (200 k-points) to 8 s (288 k-points) on 4 vCPUs (AMD EPYC), summing to 59 s.", "Our DFT code, r²SCAN DFPT permittivity and Born charges with their ground state (8 atoms, 200 k-points, 600-point k-mesh for the density and further k-points of its own for the field's response): 24 s on 16 vCPUs (AMD EPYC).", "The learned potential PET-OMAD, relaxation, and quasi-harmonic phonons in supercells (8-atom unit cell): 2.4 min on 4 vCPUs (AMD EPYC).", "Our DFT code, r²SCAN single point with band energies, 9 runs (8 atoms, 75 k-points): from 6 s to 8 s (both of those: bands at 21 k-points) on 4 vCPUs (AMD EPYC), summing to 58 s.", "The learned potential PET-MAD, relaxation, and quasi-harmonic phonons in supercells (8-atom unit cell): 3.7 min on 4 vCPUs (AMD EPYC)."]}}